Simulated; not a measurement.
{"material": "amorphous SiO₂/largely crystalline HfO₂ with an oxide layer of 50% Mo and 50% P", "family": "dipole layers between amorphous silica and largely crystalline hafnia", "design": {"dopant": "Mo", "codopant": "P", "share": 50}, "added_cations_1e14_per_cm2": {"Mo": 3.63, "P": 3.63}, "method": "Learned potentials made this structure. NEP89 quenched the two films, and PET-MAD relaxed them, and then, with every mass set to 25 u, melted the middle of the stack at 5000 K, held it at 3200 K for 4.5 ps, cooled it to 1400 K in 9 ps and then to 100 K, and relaxed it. r²SCAN at 500 eV (PAW, Γ point, dipole correction) then relaxed it for up to 12 steps, towards 0.12 eV/Å. Atoms tagged 0 stayed where the potentials put them, and those tagged 2 moved as one body. The undoped stacks' and crystalline oxides' values were calculated beforehand in the DFT code, with the same PAW files. A threshold shift is the vacuum step of a blank, which is the same stack with a layer of HfO₂, less this stack's. In trials with P alone, no chain of bonds joined the silica to the hafnia in 3 of 16 cells. The shift of such a cell is that of two separate faces with the oxide between them, and not of a bonded gate stack.", "check_against_measurements": "This method missed its check: for six elements, differences between mean shifts were 0.32 V off, where 0.25 was allowed and predicting no change gives 0.44. That supports a large change's direction, and not its size. The other quantities are unchecked. No measured shift was compared for Mo. No measured shift was compared for P.", "limits": "There is no silicon channel, gate metal or fixed charge, and the layer was put at the interface by hand. The potentials have no explicit long-range electrostatics. PET-MAD's energies favour large dipoles more than r²SCAN's do, so it probably exaggerates differences between layers. The slab's free faces can set its gap. The melt's height is fixed by an assumed volume for each oxide, which the added thickness mostly repeats.", "note": "This is one small glass. Its step scatters from glass to glass by 0.6 to 1.2 V, depending on the layer, so only the mean of many is a prediction. A state's shares are as the DFT code divides it among the atoms, and another division would give other shares.", "zero_of_the_shifts": "The blank only adds HfO₂ to HfO₂, which should shift nothing, yet its vacuum step lies 0.26 ± 0.05 V from that of the stack with no layer, for an unknown cause. So the zero of these shifts is unsure by about that much, and those from the blank were mostly more negative than the measured ones.", "threshold_shift_of_all_cells_V": {"mean": -0.335, "standard_error": 0.084, "cells": 124, "mean_from_the_stack_with_no_layer": -0.061}, "r2SCAN": {"vacuum_step_hafnia_less_silica_eV": -1.14, "slab_gap_eV": 2.843, "highest_filled_state_shares": {"Si": 0.0, "O": 0.95, "Hf": 0.05, "P": 0.0, "Mo": 0.0}, "lowest_empty_state_shares": {"Si": 0.0, "O": 0.38, "Hf": 0.05, "P": 0.0, "Mo": 0.56}, "threshold_shift_V": -0.725, "largest_force_left_eV_per_angstrom": 0.06, "dopants": {"Mo": {"effective_coordination_number": 3.62, "oxygen_bond_angstrom": 1.76, "share_of_its_oxygens_on_Si": 0.25, "share_of_its_oxygens_on_Hf": 0.38}, "P": {"effective_coordination_number": 3.95, "oxygen_bond_angstrom": 1.535, "share_of_its_oxygens_on_Si": 0.19, "share_of_its_oxygens_on_Hf": 0.62}}, "Si_O_Si_bridges": 45, "oxygens_on_one_Si": 7, "O_O_bonds": 0}, "structure_from_the_learned_potentials": {"cell_angstrom": [10.5, 10.5, 31.0], "elements": "Si O O O O Si O Si O O O O O O O O Si O O O O Si Si O Si Si Si Si O O O O O O O O O Si O O O Si Si O O O Si O Si Si Si Si O O Si O O O O O O O Si Si O O Si Si O Si O O O O O O O Hf O O O O O O Hf Hf Hf Hf Hf Hf Hf O O Hf Hf Hf Hf Hf Hf Hf Hf Hf Hf O O O O O Hf O O O Hf O O Hf O O O O O O O O O O O O O Hf O O Hf O O O O O Hf O O O O O P O O O O O O O P O Mo P O Mo O P O O O O O O O Mo O O O O O Mo", "tags": "000001100110010111111111100010001000000110111110011101001001010011111110221112121112121112222121111112212212211121221112221222122211222211122112111111111111111111111111111111", "positions_angstrom": [[9.438, 1.567, 7.56], [3.667, 6.087, 7.719], [10.252, 8.343, 5.939], [7.912, 2.169, 7.712], [0.241, 3.894, 8.841], [0.851, 7.993, 12.052], [1.564, 4.736, 13.915], [0.986, 3.529, 7.467], [6.335, 0.138, 7.474], [6.822, 6.01, 11.848], [4.436, 10.313, 10.907], [3.45, 8.221, 9.242], [4.907, 9.695, 5.582], [1.954, 2.257, 10.271], [9.073, 8.654, 8.438], [10.435, 3.241, 12.893], [0.24, 4.98, 12.736], [6.552, 1.049, 12.099], [0.437, 4.933, 11.09], [6.096, 0.158, 14.565], [2.404, 8.425, 11.658], [6.295, 7.175, 10.902], [7.252, 0.746, 13.541], [0.798, 6.589, 12.764], [9.889, 4.812, 9.899], [6.342, 1.71, 7.829], [2.511, 9.424, 8.652], [1.383, 8.343, 6.143], [0.288, 8.991, 13.196], [2.467, 2.821, 7.59], [5.47, 8.047, 7.523], [5.261, 2.635, 7.013], [6.848, 3.875, 12.992], [9.355, 0.16, 6.779], [1.267, 4.969, 6.793], [10.402, 2.577, 6.704], [9.43, 6.233, 9.179], [3.481, 10.419, 5.994], [10.253, 1.352, 8.954], [1.701, 10.261, 9.741], [5.474, 6.55, 9.638], [2.72, 5.62, 6.473], [2.841, 2.584, 11.577], [8.486, 4.269, 10.656], [5.962, 1.616, 9.46], [5.188, 8.038, 11.726], [0.504, 1.751, 12.909], [7.583, 8.795, 6.194], [6.082, 9.27, 6.659], [5.404, 1.154, 10.918], [3.909, 9.027, 11.802], [9.137, 7.732, 9.748], [2.229, 6.995, 5.709], [0.058, 0.951, 11.526], [9.071, 9.065, 6.85], [2.196, 9.582, 5.424], [8.323, 10.058, 13.29], [1.453, 8.596, 7.749], [3.56, 4.339, 5.806], [7.649, 7.943, 10.418], [3.37, 10.364, 7.634], [10.348, 8.136, 10.756], [4.518, 7.212, 8.531], [3.714, 2.834, 6.493], [4.41, 2.967, 19.547], [9.119, 5.317, 13.024], [9.759, 9.86, 14.02], [7.89, 4.824, 12.098], [0.012, 3.045, 15.706], [0.829, 1.078, 10.109], [4.409, 2.319, 11.419], [3.457, 1.497, 5.563], [0.313, 9.849, 23.55], [3.817, 2.075, 23.758], [4.276, 8.864, 16.162], [8.651, 3.157, 21.879], [2.131, 5.811, 21.388], [7.316, 0.603, 25.138], [5.649, 5.461, 21.361], [7.312, 9.849, 23.551], [0.238, 1.021, 20.994], [5.186, 8.228, 21.968], [3.013, 0.636, 21.135], [5.564, 7.01, 25.569], [6.816, 10.227, 19.013], [3.815, 0.601, 25.137], [3.702, 2.373, 21.352], [7.202, 1.595, 21.602], [7.026, 5.752, 17.369], [2.064, 8.44, 24.034], [9.065, 3.193, 24.054], [9.063, 4.567, 25.523], [2.066, 1.753, 25.574], [9.095, 7.465, 19.977], [5.565, 8.44, 24.034], [0.566, 9.695, 21.513], [9.982, 1.836, 19.405], [7.495, 4.818, 21.15], [4.004, 7.918, 18.068], [4.017, 6.488, 21.687], [4.094, 9.476, 20.834], [7.314, 5.859, 25.148], [3.814, 5.86, 25.148], [8.255, 0.872, 20.028], [9.064, 7.009, 25.569], [5.563, 9.814, 25.501], [5.838, 2.851, 15.314], [2.062, 4.567, 25.523], [5.565, 3.192, 24.055], [7.831, 5.797, 19.27], [0.245, 6.336, 19.024], [1.032, 8.911, 17.128], [0.314, 5.859, 25.147], [4.042, 5.721, 13.54], [3.812, 4.6, 23.569], [0.315, 0.603, 25.137], [5.598, 2.766, 22.044], [4.982, 9.481, 18.924], [0.002, 0.805, 14.154], [0.313, 4.601, 23.567], [5.564, 4.568, 25.522], [7.315, 4.602, 23.568], [3.744, 7.471, 19.995], [0.315, 2.078, 23.758], [9.067, 9.812, 25.502], [2.063, 7.009, 25.567], [0.129, 3.618, 19.789], [3.814, 7.323, 23.752], [0.313, 7.323, 23.75], [9.065, 8.438, 24.034], [9.262, 5.856, 21.375], [7.543, 8.559, 19.73], [2.066, 3.192, 24.054], [9.065, 1.752, 25.576], [7.314, 7.322, 23.751], [7.316, 2.077, 23.76], [5.481, 6.781, 17.825], [5.94, 4.072, 17.886], [0.564, 4.716, 21.389], [5.567, 1.752, 25.576], [2.065, 9.814, 25.502], [0.175, 9.096, 19.51], [2.462, 6.718, 17.344], [3.81, 9.848, 23.549], [2.997, 4.635, 13.416], [9.376, 9.151, 15.478], [3.792, 9.598, 13.357], [2.238, 8.658, 21.898], [8.055, 1.861, 14.436], [2.858, 4.194, 11.91], [7.585, 7.401, 16.063], [5.959, 5.465, 15.418], [1.137, 9.736, 18.43], [5.811, 0.321, 20.911], [4.381, 10.151, 14.977], [5.795, 2.923, 18.849], [6.919, 3.133, 19.963], [8.884, 2.75, 15.936], [0.725, 0.683, 18.216], [8.415, 8.556, 16.569], [0.064, 6.028, 16.159], [3.429, 0.896, 15.546], [3.725, 3.469, 14.175], [2.146, 1.773, 12.806], [9.287, 7.903, 17.695], [9.457, 8.533, 21.75], [8.85, 1.954, 17.524], [0.696, 6.936, 17.413], [2.542, 9.546, 18.957], [7.612, 9.713, 17.149], [2.032, 3.236, 21.949], [8.218, 4.356, 16.255], [6.041, 1.566, 18.235], [5.563, 4.185, 14.335]]}, "structure_after_r2SCAN": {"cell_angstrom": [10.5, 10.5, 31.0], "elements": "Si O O O O Si O Si O O O O O O O O Si O O O O Si Si O Si Si Si Si O O O O O O O O O Si O O O Si Si O O O Si O Si Si Si Si O O Si O O O O O O O Si Si O O Si Si O Si O O O O O O O Hf O O O O O O Hf Hf Hf Hf Hf Hf Hf O O Hf Hf Hf Hf Hf Hf Hf Hf Hf Hf O O O O O Hf O O O Hf O O Hf O O O O O O O O O O O O O Hf O O Hf O O O O O Hf O O O O O P O O O O O O O P O Mo P O Mo O P O O O O O O O Mo O O O O O Mo", "tags": "000001100110010111111111100010001000000110111110011101001001010011111110221112121112121112222121111112212212211121221112221222122211222211122112111111111111111111111111111111", "positions_angstrom": [[9.438, 1.567, 7.56], [3.667, 6.087, 7.719], [10.252, 8.343, 5.939], [7.912, 2.169, 7.712], [0.241, 3.894, 8.841], [0.943, 8.068, 11.981], [1.732, 4.889, 13.731], [0.986, 3.529, 7.467], [6.335, 0.138, 7.474], [6.884, 5.984, 11.797], [4.559, 10.271, 10.787], [3.45, 8.221, 9.242], [4.907, 9.695, 5.582], [2.052, 2.261, 10.21], [9.073, 8.654, 8.438], [10.545, 3.368, 12.856], [0.311, 5.107, 12.701], [6.72, 1.01, 11.984], [0.528, 5.084, 11.055], [6.23, 0.283, 14.448], [2.53, 8.357, 11.603], [6.351, 7.172, 10.889], [7.43, 0.802, 13.442], [0.703, 6.753, 12.818], [9.947, 4.843, 9.9], [6.342, 1.71, 7.829], [2.511, 9.424, 8.652], [1.383, 8.343, 6.143], [0.548, 9.252, 13.002], [2.467, 2.821, 7.59], [5.47, 8.047, 7.523], [5.261, 2.635, 7.013], [6.933, 3.838, 12.91], [9.355, 0.16, 6.779], [1.267, 4.969, 6.793], [10.402, 2.577, 6.704], [9.43, 6.233, 9.179], [3.481, 10.419, 5.994], [10.253, 1.352, 8.954], [1.715, 10.268, 9.754], [5.493, 6.571, 9.637], [2.72, 5.62, 6.473], [2.953, 2.604, 11.506], [8.593, 4.241, 10.662], [5.992, 1.656, 9.438], [5.289, 8.051, 11.745], [0.605, 1.883, 12.862], [7.583, 8.795, 6.194], [6.082, 9.27, 6.659], [5.505, 1.12, 10.881], [4.004, 9.03, 11.73], [9.178, 7.738, 9.741], [2.229, 6.995, 5.709], [0.104, 1.094, 11.501], [9.071, 9.065, 6.85], [2.196, 9.582, 5.424], [8.5, 10.094, 13.272], [1.453, 8.596, 7.749], [3.56, 4.339, 5.806], [7.705, 7.95, 10.432], [3.37, 10.364, 7.634], [10.425, 8.163, 10.693], [4.518, 7.212, 8.531], [3.714, 2.834, 6.493], [4.799, 3.095, 19.335], [9.17, 5.35, 13.003], [9.981, 9.971, 13.918], [7.966, 4.821, 12.072], [0.339, 3.207, 15.536], [0.874, 1.122, 10.081], [4.505, 2.24, 11.455], [3.457, 1.497, 5.563], [0.751, 10.104, 23.304], [4.255, 2.33, 23.512], [4.453, 8.961, 15.95], [9.067, 3.338, 21.63], [2.552, 6.031, 21.175], [7.754, 0.858, 24.893], [6.048, 5.671, 21.123], [7.75, 10.103, 23.306], [0.699, 1.198, 20.691], [5.618, 8.459, 21.733], [3.429, 0.838, 20.925], [6.002, 7.264, 25.324], [7.24, 10.401, 18.779], [4.253, 0.856, 24.892], [4.114, 2.572, 21.153], [7.622, 1.764, 21.388], [7.39, 5.861, 17.181], [2.502, 8.695, 23.789], [9.503, 3.448, 23.808], [9.501, 4.822, 25.278], [2.504, 2.008, 25.328], [9.476, 7.641, 19.812], [6.002, 8.694, 23.788], [1.012, 9.894, 21.271], [10.392, 1.998, 19.135], [7.884, 4.981, 20.924], [4.408, 8.076, 17.875], [4.433, 6.704, 21.483], [4.529, 9.693, 20.594], [7.752, 6.114, 24.903], [4.252, 6.115, 24.902], [8.678, 1.048, 19.81], [9.502, 7.263, 25.324], [6.001, 10.069, 25.256], [5.954, 2.958, 15.282], [2.5, 4.822, 25.277], [6.003, 3.446, 23.809], [8.22, 5.955, 19.058], [0.669, 6.436, 19.013], [1.466, 8.939, 16.94], [0.752, 6.114, 24.902], [4.206, 5.798, 13.36], [4.25, 4.854, 23.323], [0.753, 0.858, 24.892], [6.039, 2.986, 21.808], [5.41, 9.654, 18.679], [0.122, 0.954, 14.13], [0.751, 4.856, 23.322], [6.002, 4.822, 25.277], [7.753, 4.856, 23.322], [4.157, 7.688, 19.796], [0.752, 2.333, 23.513], [9.505, 10.067, 25.257], [2.501, 7.264, 25.322], [0.539, 3.773, 19.526], [4.252, 7.578, 23.507], [0.751, 7.577, 23.505], [9.502, 8.693, 23.789], [9.63, 6.038, 21.193], [7.946, 8.752, 19.556], [2.504, 3.446, 23.808], [9.503, 2.006, 25.33], [7.752, 7.577, 23.506], [7.754, 2.332, 23.514], [5.916, 6.998, 17.612], [6.263, 4.24, 17.687], [0.978, 4.95, 21.085], [6.005, 2.007, 25.331], [2.503, 10.069, 25.257], [0.634, 9.197, 19.303], [2.878, 6.737, 17.311], [4.248, 10.103, 23.304], [3.163, 4.716, 13.261], [9.801, 9.169, 15.342], [3.855, 9.75, 13.218], [2.681, 8.87, 21.668], [8.209, 1.962, 14.283], [3.029, 4.222, 11.769], [8.035, 7.435, 15.876], [6.197, 5.577, 15.259], [1.545, 9.853, 18.187], [6.229, 0.522, 20.67], [4.509, 10.293, 14.819], [6.176, 3.069, 18.633], [7.319, 3.293, 19.715], [9.216, 2.839, 15.713], [1.038, 0.755, 17.911], [8.825, 8.598, 16.416], [0.494, 6.006, 16.175], [3.59, 1.039, 15.441], [3.84, 3.578, 14.093], [2.234, 1.864, 12.759], [9.694, 7.989, 17.563], [9.882, 8.757, 21.538], [9.191, 2.02, 17.284], [1.123, 6.993, 17.371], [2.963, 9.774, 18.702], [8.003, 9.766, 16.941], [2.452, 3.471, 21.694], [8.499, 4.415, 16.043], [6.433, 1.727, 17.993], [5.696, 4.262, 14.266]]}, "run_times": ["melt and quench of 2 cells with the learned potential PET-MAD, 64 runs (174 atoms): 2,265 to 5,448 s each on 4 vCPUs (AMD EPYC, Intel Xeon).", "r²SCAN relaxation, 127 runs (174 atoms): 117 to 1,138 s each on 16 vCPUs (AMD EPYC, Intel Xeon).", "HSE06 single point, 4 runs (174 atoms): 547 to 857 s each on 16 vCPUs (AMD EPYC)."]}